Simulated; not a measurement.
{"formula": "C11H13NO", "space_group": "P2_1", "property": "spin–orbit splittings at the band edges", "method": {"name": "r²SCAN with spin–orbit coupling", "program": "dft", "known_error": "In our tests on 11 semiconductors with no atom heavier than tellurium, r²SCAN's split-off energies were typically 5% under the measured ones (in Carrier and Wei, arXiv:cond-mat/0403409), while its gaps are usually too narrow, and its spin splittings have had only one test against measurement (Sakano et al., arXiv:1205.3005)."}, "notes": ["The bands, and so the gap, were made self-consistent with spin–orbit coupling, with no atom moved.", "Coordinates of k are in the reciprocal axes of the conventional cell.", "The remaining notes are on the crystal's structure and ground state.", "In a crystal of molecules, the gap in r²SCAN+rVV10 was typically 35 to 45% narrower than by G₀W₀ in our tests."], "structure": {"cell": {"a": 6.246, "b": 8.293, "c": 8.93, "beta": 106.58}, "sites": [["C", "2a", 0.0175, 0, 0.1821], ["C", "2a", 0.0425, 0.9086, 0.0581], ["C", "2a", 0.0775, 0.1043, 0.6816], ["C", "2a", 0.1341, 0.2162, 0.5628], ["C", "2a", 0.1444, 0.3867, 0.0699], ["C", "2a", 0.1667, 0.659, 0.6784], ["C", "2a", 0.189, 0.5677, 0.8237], ["C", "2a", 0.1834, 0.0447, 0.3337], ["C", "2a", 0.3518, 0.4532, 0.0746], ["C", "2a", 0.3761, 0.5456, 0.9506], ["C", "2a", 0.3814, 0.2544, 0.6019], ["H", "2a", 0.0423, 0.329, 0.5586], ["H", "2a", 0.1031, 0.5879, 0.3459], ["H", "2a", 0.1289, 0.3175, 0.1691], ["H", "2a", 0.1366, 0.1554, 0.7989], ["H", "2a", 0.1557, -0.0133, 0.6809], ["H", "2a", 0.2011, 0.8541, 0.0598], ["H", "2a", 0.2434, 0.9386, 0.4073], ["H", "2a", 0.3307, 0.1074, 0.3187], ["H", "2a", 0.4161, 0.3341, 0.5146], ["H", "2a", 0.4347, 0.3133, 0.7158], ["H", "2a", 0.4819, 0.1455, 0.6074], ["H", "2a", 0.4928, 0.4301, 0.1757], ["H", "2a", 0.4652, 0.0999, 0.048], ["O", "2a", 0.3129, 0.732, 0.6375], ["N", "2a", 0.0525, 0.1492, 0.4055]], "relaxed_in": "r²SCAN+rVV10", "starting_structure": "a measured one from the Crystallography Open Database"}, "values": {"r²SCAN_gap_without_the_coupling_eV": 3.8, "r²SCAN_gap_with_the_coupling_eV": 3.8, "valence_top_at": "Γ", "conduction_bottom_at": "zone-boundary point k = (0.5, 0, −0.5)", "valence_spin_splitting_meV": 0, "valence_spin_splitting_coefficient_α_eV_Å": "under 0.05", "conduction_spin_splitting_meV": 0, "conduction_spin_splitting_coefficient_α_eV_Å": "under 0.05"}, "ground_state": {"method": "r²SCAN+rVV10", "program": "dft", "energy_above_hull_meV_per_atom": 121, "magnetic_order": "none"}, "notes_on_the_results": {"notes": ["Without the coupling, neither edge is a threefold level that lies clear of the other bands, so no split-off energy is given.", "Spins at the valence edge: the band's two branches lie within 1 meV of each other. Near Γ they have no splitting that is linear in k, or one with a coefficient under 0.05 eV Å. The fit gives about 0.007, which is too small to be resolved here.", "Spins at the conduction edge: the band's two branches lie within 1 meV of each other. Near the zone-boundary point k = (0.5, 0, −0.5) they have no splitting that is linear in k, or one with a coefficient under 0.05 eV Å.", "The remaining notes are on the crystal's structure and ground state.", "Its volume ends 6% smaller than in the measured structure from which it began. The calculation leaves out thermal and zero-point expansion."]}, "run_times": {"this_property": ["r²SCAN single point, 2 runs (52 atoms): 7 s (24 k-points) and 22 s (90 k-points) on 16 vCPUs (AMD EPYC).", "r²SCAN single point with band energies, 2 runs (52 atoms, 24 k-points): 13 s (bands at 28 k-points) and 27 s (bands at 96 k-points) on 16 vCPUs (AMD EPYC).", "r²SCAN+SOC single point with band energies (52 atoms, 24 k-points, with a search for the band edges over many further k-points): 79 s on 16 vCPUs (AMD EPYC).", "Together these used 39 vCPU-minutes."]}}